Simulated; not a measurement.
{"formula": "Y10RhAl3", "space_group": "P6_3/mmc", "property": "Bader charges", "method": {"name": "r²SCAN, with Bader's analysis of the density", "program": "our DFT code", "known_error": "In our tests on over 100 crystals, our DFT code's and VASP's mean charges of an element differed by 0.01 e in the median, and by about 0.3 e at most, in perchlorates, where our DFT code's match a calculation with all the electrons."}, "notes": ["Sites are numbered by element in the order of the structure's list, and are given only where an element's atoms differ by 0.05 e or more.", "A Bader charge is not an oxidation state: in a salt it's usually smaller, and in an alloy it also counts how the atoms share the space.", "Our own script averages the atoms' charges, and gives any maximum of the density on a bond between two like atoms of a non-metal or metalloid to those atoms.", "Electrons between the atoms, as in an electride, count as an atom's unless the density has a maximum there."], "values": {"mean_charges_e": {"Y": 0.98, "Rh": -3.01, "Al": -1.99}, "charges_of_unlike_sites_e": {"Y1": 1.08, "Y2": 0.66, "Y3": 1.13}, "mean_basin_volumes_Å3": {"Y": 23.0, "Rh": 36.7, "Al": 36.9}, "electrons_outside_the_atoms_per_formula_unit": 0.86}, "structure": {"cell": {"a": 9.647, "c": 9.589}, "sites": [["Y", "2a", 0, 0, 0], ["Y", "6h", 0.542, 0.084, 0.25], ["Y", "12k", 0.2072, 0.4144, 0.0599], ["Rh", "2c", "1/3", "2/3", 0.25], ["Al", "6h", 0.8867, 0.7734, 0.25]], "relaxed_in": "r²SCAN", "starting_structure": "a calculated one from the Materials Cloud three-dimensional crystals database, as copied in the data set Massive Atomic Diversity"}, "ground_state": {"method": "r²SCAN", "program": "our DFT code", "energy_above_hull_meV_per_atom": 2, "magnetic_order": "none"}, "notes_on_the_results": {"notes": ["The density has maxima away from the nuclei, whose 0.86 electrons per formula unit belong to no atom.", "The basins leave out 2% of the cell, where the density is under 0.001 electrons per bohr³ or belongs to no atom."]}, "run_times": {"this_property": ["Our DFT code, r²SCAN single point with Bader charges (28 atoms, 150 k-points): 24 s on 16 vCPUs (AMD EPYC)."]}}